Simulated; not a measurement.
{"formula": "Rb(H2SeO3)(HSeO3)", "space_group": "P2_12_12_1", "property": "relaxed structure and ground state", "method": {"name": "MS2", "program": "VASP 6.6.1", "in_general": "The crystal is relaxed with density functional theory in VASP, a plane-wave PAW code, using MS2, a meta-GGA functional, with spin. DFT starts from a learned potential's guess (PET-MAD or PET-OMat) where that lies near the starting structure, and from the starting structure too where the guess goes far. A few collinear magnetic orders are tried wherever a moment survives, and the relaxation keeps the starting symmetry unless such an order lowers it. All this is at 0 K, for perfectly ordered crystals, without zero-point energy, spin–orbit coupling, a Hubbard U or long-range dispersion forces. VASP gives the energies, forces and stresses, and our own optimiser moves the atoms and the cell, with the stress corrected for the finite cutoff. In our tests, runs on one structure settled in states up to 0.17 eV per atom apart, and volumes were up to 8% too small."}, "values": {"volume_Å3_per_atom": 14.22, "density_g_per_cm3": 3.33, "formation_energy_eV_per_atom": -1.051, "band_gap_eV": 4.45, "least_direct_gap_eV": 4.48, "magnetic_order": "none"}, "structure": {"cell": {"a": 5.961, "b": 6.414, "c": 17.855}, "sites": [["Rb", "4a", 0.0202, 0.0252, 0.336], ["H", "4a", 0.0219, 0.2348, 0.7167], ["H", "4a", 0.1631, 0.0467, 0.1395], ["H", "4a", 0.2273, 0.6962, 0.5171], ["Se", "4a", 0.0203, 0.9179, 0.9953], ["Se", "4a", 0.0483, 0.4438, 0.8562], ["O", "4a", 0.031, 0.4464, 0.4121], ["O", "4a", 0.0631, 0.7114, 0.8306], ["O", "4a", 0.1839, 0.3202, 0.7887], ["O", "4a", 0.2073, 0.5625, 0.5452], ["O", "4a", 0.2289, 0.8988, 0.6783], ["O", "4a", 0.2419, 0.0699, 0.9775]], "relaxed_in": "MS2", "starting_structure": "a measured one from the Crystallography Open Database", "before_relaxation": {"space_group": "P2_12_12_1", "cell": {"a": 5.899, "b": 6.243, "c": 17.909}, "sites": [["Rb", "4a", 0.0121, 0.0163, 0.3322], ["H", "4a", 0.0215, 0.252, 0.7205], ["H", "4a", 0.1486, 0.0346, 0.1354], ["H", "4a", 0.232, 0.7093, 0.5114], ["Se", "4a", 0.0191, 0.9187, 0.9914], ["Se", "4a", 0.0337, 0.4536, 0.855], ["O", "4a", 0.027, 0.4393, 0.4147], ["O", "4a", 0.0588, 0.7203, 0.8285], ["O", "4a", 0.1729, 0.3248, 0.7889], ["O", "4a", 0.2067, 0.5674, 0.5417], ["O", "4a", 0.2417, 0.9059, 0.6752], ["O", "4a", 0.2425, 0.0708, 0.9733]]}}, "measured": ["Measured at an unlisted temperature: a = 5.899 Å, b = 6.243 Å and c = 17.909 Å (Kristallografiya 22, 69, 1977; COD 1530500). The relaxed volume is 3.5% larger. In the measured cell, the relaxed fractional coordinates put every atom within 0.14 Å of its measured place."], "notes_on_the_results": {"notes": ["Relaxed Rb(H₂SeO₃)(HSeO₃): space group P2_12_12_1, 48 atoms in the primitive cell, 14.22 Å³ per atom, 3.33 g/cm³", "Neighbours: Rb has 8 O at 2.88 to 3.24 Å [2 more O at 3.87 to 3.95 Å]. H1, H2 and H3 have 1 O at 1.00 to 1.01 Å, and face 1 O at 1.61 to 1.70 Å (O–H···O 168 to 175°). Se1 and Se2 have 3 O at 1.65 to 1.80 Å [SeO₃ trigonal pyramid]. O1 and O6 have 1 H at 1.61 to 1.67 Å on another atom, 1 Se at 1.67 to 1.69 Å and 1 Rb at 2.96 to 3.03 Å. O2 and O4 have 1 H at 1.00 Å, 1 Se at 1.78 to 1.80 Å and 1 Rb at 2.88 to 3.01 Å. O3 has 1 Se at 1.65 Å and 2 Rb at 2.95 and 3.16 Å. O5 has 1 H at 1.01 Å, 1 Se at 1.79 Å and 2 Rb at 3.22 and 3.24 Å.", "Formation energy: −1.051 eV per atom, from bcc Rb (space group Im-3m), H₂ molecules, trigonal Se (space group P3_121) and O₂ molecules.", "Magnetism: no moments survive from a start with parallel spins.", "Band gap (MS2): 4.45 eV, indirect, from the zone-boundary point k = (0, 0.5, 0) to a point near k = (0.27, 0, 0). The least direct gap is 4.48 eV, at a point near k = (0, 0.44, 0). Here k is in the reciprocal axes of the conventional cell."]}, "run_times": {"this_calculation": ["The learned potential PET-MAD, first guess at the structure, which DFT may not use (48 atoms): 28 s on 4 vCPUs (AMD EPYC).", "VASP, MS2 single point (48 atoms, 9 k-points, spin-polarised, light settings): 15 min on 4 vCPUs (AMD EPYC).", "VASP, MS2 single point (48 atoms, 32 k-points): 7.9 min on 16 vCPUs (Intel Xeon).", "The learned potential PET-OMat, finite-difference Hessian to precondition DFT's relaxation (48 atoms): 15 s on 4 vCPUs (Intel Xeon).", "VASP, MS2 relaxation (48 atoms, 9 k-points, 6 steps): 13 min on 16 vCPUs (Intel Xeon).", "VASP, MS2 single point with band energies (48 atoms, 18 k-points, bands at 88 k-points): 36 min on 16 vCPUs (Intel Xeon).", "Together these used 16 vCPU-hours."]}}